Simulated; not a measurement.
{"formula": "NiMn2Te3", "space_group": "P2_1/m", "property": "magnetic ground state among collinear orders", "method": {"name": "r²SCAN+rVV10", "program": "dft", "known_error": "On metals of V to Ni other than oxides and halides in our tests, it told rightly whether a magnet has a net moment or is an antiferromagnet in 82 of 96, made strong magnets' net moments 14% too large on average, and gave moments to 13 of 22 that have no magnetic order. Its competing phases and elements may have used any of our builds. Put on one zero, their energies agreed within 0.13 meV per atom in nine of ten, but about one magnetic run in fifty ended in another state."}, "notes": ["The moments are spins alone, and a site's is that within a sphere whose radius is about 0.4 of its atom's shortest bond.", "A label such as Mn1 counts that element's sites, in the structure's order.", "The values with spin–orbit coupling rest on a further run, with no atom moved and the spins started along c. All the others leave it out.", "Plain r²SCAN's moments in the antiferromagnetic metals that we tested were about right where the measured ones are large, but 1 to 2 μB too high where those are about 2 μB or less. Plain r²SCAN also gives moments, small or large, to many metals that have no magnetic order.", "r²SCAN's large moments on Mn made several metals' volumes over 5% too large in our tests."], "caution": "Some of these results are doubtful; see the notes after them.", "structure": {"cell": {"a": 7.513, "b": 3.961, "c": 10.2, "beta": 103.74}, "sites": [["Ni", "2e", 0.0483, 0.25, 0.4308], ["Mn", "2e", 0.1735, 0.25, 0.6983], ["Mn", "2e", 0.6217, 0.25, 0.0859], ["Te", "2e", 0.5473, 0.25, 0.8141], ["Te", "2e", 0.7426, 0.25, 0.4971], ["Te", "2e", 0.9852, 0.25, 0.1756]], "relaxed_in": "r²SCAN+rVV10", "starting_structure": "a calculated one from the Open Quantum Materials Database"}, "values": {"magnetic_order": "antiferromagnetic", "kind_of_order_is_decided_in_this_method": true, "net_moment_μB_per_formula_unit": 0.0, "site_moments_μB": {"Ni": [0.53, -0.53], "Mn1": [4.0, -4.0], "Mn2": [4.06, -4.06], "Te2": [0.13, -0.13], "Te3": [0.07, -0.07]}, "with_spin_orbit": {"sizes_of_spin_moments_μB": {"Ni": 0.53, "Mn": 4.03}}, "without_it_on_the_same_k_points": {"sizes_of_spin_moments_μB": {"Ni": 0.54, "Mn": 4.03}}, "list_of_orders": [{"order": "spins opposed in all of the Mn2–Mn2 pairs at 3.11 Å, all of the Mn1–Mn2 pairs at 3.21 Å, none of the Mn1–Mn1 pairs at 4.60 Å and all of the Mn1–Mn2 pairs at 6.30 Å", "energy_meV_per_magnetic_atom": -99}, {"order": "the ground state's order (spins opposed in all of the Mn2–Mn2 pairs at 3.11 Å, all of the Mn1–Mn2 pairs at 3.21 Å, none of the Mn1–Mn1 pairs at 4.60 Å and none of the Mn1–Mn2 pairs at 6.30 Å)", "energy_meV_per_magnetic_atom": -98}, {"order": "spins opposed in all of the Mn2–Mn2 pairs at 3.11 Å, all of the Mn1–Mn2 pairs at 3.21 Å, all of the Mn1–Mn1 pairs at 4.60 Å and all of the Mn1–Mn2 pairs at 6.30 Å (0.1 μB on Ni)", "energy_meV_per_magnetic_atom": -80}, {"order": "parallel spins on Mn1 and Mn2 with Ni opposed", "energy_meV_per_magnetic_atom": 0}]}, "ground_state": {"method": "r²SCAN+rVV10", "program": "dft", "energy_above_hull_meV_per_atom": 38}, "notes_on_the_results": {"notes": ["By their coarse meshes of k-points, the list's energies can be several meV off.", "Spins are parallel out to 2.63 Å, and opposed in all of the Mn1–Ni pairs at 2.67 Å and in all at 2.72 Å.", "This is the lowest state found from 51 collinear starts. The list's distances and energies, per Ni or Mn atom, are from rougher runs with fewer k-points, on the structure relaxed from parallel spins. With the two compared states relaxed and with the full k-points, this state lies 118 meV per Ni or Mn atom below the state whose large Mn spins are parallel. The order that is lowest in the list ends 2.2 meV per Ni or Mn atom above this one. The list leaves out further states, from −79 up."]}}